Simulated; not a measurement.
{"formula": "Mg3Cr3O8", "space_group": "R-3m", "property": "optical response and colour of a metal", "method": {"name": "r²SCAN+U (U = 1 eV on Cr)", "program": "dft", "known_error": "In our tests on 21 metals, its reflectance near 633 nm missed the measured one by 4 percentage points in the median, but by 19 to 28 in copper, TiN and AuAl₂, and in an earlier test by 38 in VN."}, "notes": ["The spectrum is that of independent particles, without local fields or spin–orbit coupling. The free electrons' damping isn't calculated, but taken as 0.1 eV. The transitions between bands are smeared by 0.1 eV, and their lifetimes, which would smooth peaks and dips, are left out.", "A reflectance is a flat surface's at normal incidence, and the colour is that of its mirror reflection in daylight. They and ε are means over polarisations. The film is free-standing and has that mean ε, and the sunlight is AM1.5G. The sphere is far smaller than the wavelength, and a value for a range is a mean over photon energy.", "These are the figures of the magnetic order that is given, and can change much with that order. The plasma energy and colour can be far off if the moments are false.", "The remaining notes are on the crystal's structure and ground state.", "r²SCAN+U can choose the wrong magnetic order, or give one to a crystal that really has none."], "caution": "Some of these results are doubtful; see the notes after them.", "values": {"unscreened_plasma_energy_of_free_electrons_eV": null, "polarisation_of_plasmon_and_onset": "none, as they are those of the mean ε", "lowest_plasmon_eV": null, "interband_onset_eV": null, "reflectance_percent": {"450 nm": 13, "550 nm": 11, "633 nm": 11, "650 nm": 11}, "permittivity_at_633_nm": {"ε1": 3.9, "ε2": 0.54}, "interband_ε2": {"0.5 eV": 8.9, "0.75 eV": 2.6, "1 eV": 0.33, "1.25 eV": 0.19, "1.5 eV": 0.27, "2 eV": 0.53, "3 eV": 0.15, "5 eV": 1.5}, "colour_CIELAB": {"L*": 40, "a*": 1, "b*": -5, "C*": 5}, "sunlight_absorbed_by_an_opaque_piece_percent": 87, "daylight_through_a_10_nm_film_percent": 94, "width_of_hyperbolic_range_eV": 0.0, "absorption_of_a_small_sphere_in_water_um2_per_um3": {"400 to 700 nm": 1.1, "700 to 1350 nm": 1.2}, "mean_interband_ε2_from_800_to_2500_nm": 1.8}, "structure": {"cell": {"a": 5.9, "c": 14.407}, "sites": [["Mg", "3a", 0, 0, 0], ["Mg", "6c", 0, 0, 0.3789], ["Cr", "9d", 0.5, 0, 0.5], ["O", "6c", 0, 0, 0.2405], ["O", "18h", 0.1531, 0.8469, 0.0924]], "relaxed_in": "r²SCAN+U (U = 1 eV on Cr)", "starting_structure": "a calculated one from the Alexandria database"}, "ground_state": {"method": "r²SCAN+U", "program": "dft", "energy_above_hull_meV_per_atom": 19, "magnetic_order": "ferromagnetic"}, "notes_on_the_results": {"notes": ["In this method it is a semimetal, whose few free carriers depend on how the Fermi level is smeared. Their plasma energy comes out about 0.5 eV (0.5 across c and 0.6 along c), which is too rough to count as a value, and the plasmon gets none either.", "Up to 8 eV, the mean ε₂ of the transitions between bands has local peaks of 0.54 at 1.9 eV, 1.8 at 4.4 eV, 5.4 at 5.6 eV and 7.0 at 7.1 eV. It is already over 1 at 0.3 eV, the lowest energy that is looked at, so no onset is given. But it falls under 1 higher up. Counting only energies below 5 eV, it stays there longest from 0.88 eV, and that stretch ends at 3.82 eV.", "At 633 nm, depending on the polarisation, it reflects 12% across c and 10% along c, a contrast of 2 points.", "Between 0.5 and 5 eV, a small sphere of it in water absorbs with its most prominent peak at 0.76 eV, where its cross-section for each volume is 15 μm² per μm³ and ε is −1.9 + 3.1i for the polarisation that absorbs most. The sphere's plasmon needs ε₁ near −3.5 and a small ε₂.", "From 7.50 eV to 8 eV, the highest that is looked at, ε₁ is negative for one polarisation and positive for another, and that is the widest of several such stretches. But to count as hyperbolic it has to be larger in size than ε₂ in both, and no such range is 0.05 eV wide. Within that stretch it comes nearest at 7.68 eV, where ε is −0.60 + 4.5i across c and 1.1 + 4.1i along c.", "The remaining notes are on the crystal's structure and ground state.", "The crystal comes out as a metal with its U, which suits insulators: a U favours moments, and an order of charges or orbitals that would open a gap can be missed."]}, "run_times": {"this_property": ["r²SCAN+U single point with independent-particle optics (14 atoms, 784 k-points, 128 bands, k·p interpolation between the k-points, spin-polarised): 57 s on 16 vCPUs (AMD EPYC)."]}}